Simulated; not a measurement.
{"formula": "Rh2IrGa3", "space_group": "P4/mmm", "property": "electric field gradients and quadrupole couplings", "method": {"name": "r²SCAN", "program": "dft", "known_error": "These runs use's own PAW data, which differ from the ground state's."}, "notes": ["The gradients are for atoms at rest. Vzz is the tensor's principal value of largest size. A coupling is the size of eQVzz/h, for the isotope's tabulated quadrupole moment Q (Stone, IAEA, INDC(NDS)-0833, 2021). A site's number counts its element's sites in the structure's order.", "Spin–orbit coupling is left out, which can move the gradients at and beside Ir. In our tests it moved some heavy elements' by next to nothing, and Bi's in Bi₂Se₃ by over half."], "caution": "Some of these results are doubtful; see the notes after them.", "values": {"sites": {"Rh": {"Vzz_1e21_V_per_m2": 0.11, "asymmetry": 0.0}, "Ir": {"Vzz_1e21_V_per_m2": -0.99, "asymmetry": 0.0, "Vzz_axis": "along c", "isotope": "191Ir", "quadrupole_coupling_size_MHz": 19.5, "highest_NQR_line_MHz": 9.77}, "Ga1": {"Vzz_1e21_V_per_m2": -0.05, "asymmetry": 0.0, "isotope": "69Ga", "quadrupole_coupling_size_MHz": 0.204, "highest_NQR_line_MHz": 0.102}, "Ga2": {"Vzz_1e21_V_per_m2": -0.05, "asymmetry": 0.0, "isotope": "69Ga", "quadrupole_coupling_size_MHz": 0.211, "highest_NQR_line_MHz": 0.105}}}, "structure": {"cell": {"a": 3.01, "c": 9.039}, "sites": [["Rh", "2g", 0, 0, 0.3342], ["Ir", "1a", 0, 0, 0], ["Ga", "1d", 0.5, 0.5, 0.5], ["Ga", "2h", 0.5, 0.5, 0.1695]], "relaxed_in": "r²SCAN", "starting_structure": "a calculated one from the Alexandria database"}, "ground_state": {"method": "r²SCAN", "program": "dft", "energy_above_hull_meV_per_atom": 2, "magnetic_order": "none"}, "notes_on_the_results": {"notes": ["By Löwdin's projections in the DFT code, Ir's d orbitals hold 8.14 electrons, and dxy + dx²−y² − (dxz + dyz)/2 − dz² is −0.04, with z along the axis of Vzz. These counts move charge from anions to cations, so they compare only between sites with like neighbours, and to about 0.03 electron. A positive imbalance makes Vzz more positive, but uneven p orbitals, which aren't counted, often outweigh it.", "The gradient at Ir is less sure than the known error says.", "At Rh, Ga1 and Ga2, a coarser mesh of k-points may change the gradient by up to a quarter, or by 0.04 × 10²¹ V/m² where it is small."]}, "run_times": {"this_property": ["r²SCAN single point with electric field gradients (6 atoms, 4,704 k-points): 47 s on 4 vCPUs (Intel Xeon).", "r²SCAN single point with electric field gradients on a coarser k-mesh as a check (6 atoms, 2,250 k-points): 22 s on 4 vCPUs (Intel Xeon).", "r²SCAN single point (6 atoms, 1,024 k-points): 13 s on 4 vCPUs (AMD EPYC).", "Together these used 5.5 vCPU-minutes."]}}